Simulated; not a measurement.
{"formula": "VPd2Pt5", "space_group": "Pbam", "property": "relaxed structure and formation energy", "method": {"name": "r²SCAN", "program": "dft", "known_error": "On magnetic metals in our tests, it missed measured formation enthalpies by 0.08 eV per atom and volumes by 2% on average. Its competing phases and elements may have used any of our builds. Put on one zero, their energies agreed within 0.13 meV per atom in nine of ten, but about one magnetic run in fifty ended in another state."}, "notes": ["A learned potential took the relaxation's first steps, and DFT finished it. No distortion of lower symmetry was looked for, except any that an order of spins or orbitals brings, so the crystal may be unstable against one.", "The values with spin–orbit coupling rest on a further run, with no atom moved and the spins started along c. All the others leave it out.", "The hull is built from a list of measured and predicted phases of these elements, in the same method. Most of those were relaxed by a learned potential and then loosely by DFT, which in a few left the potential's cell as it was.", "In our tests the cohesive energies of 22 transition metals missed by 0.4 eV per atom on average, and a compound carries its elements' errors in proportion.", "The states at the Fermi level are averaged over about 0.1 eV.", "A label such as Pt1 counts that element's sites, in the structure's order.", "The formation energy is relative to bcc V, fcc Pd (ferromagnetic in r²SCAN, unlike the real metal; the moments lower that metal by about 10 meV per Pd atom) and fcc Pt.", "Our list of phases has no other structure of this formula, so none was compared.", "r²SCAN can give a metal moments that are too large, or that the real one lacks, and can choose the wrong order."], "structure": {"cell": {"a": 5.518, "b": 11.072, "c": 3.902}, "sites": [["V", "2a", 0, 0, 0], ["Pd", "4h", 0.2467, 0.1232, 0.5], ["Pt", "2c", 0, 0.5, 0], ["Pt", "4g", 0.0038, 0.7577, 0], ["Pt", "4h", 0.2465, 0.8803, 0.5]], "relaxed_in": "r²SCAN", "before_relaxation": {"source": "a calculated one from the Alexandria database", "space_group": "Pbam", "cell": {"a": 5.59, "b": 11.176, "c": 3.898}, "sites": [["V", "2a", 0, 0, 0], ["Pd", "4h", 0.2483, 0.1236, 0.5], ["Pt", "2c", 0, 0.5, 0], ["Pt", "4g", 0.0027, 0.7583, 0], ["Pt", "4h", 0.2446, 0.8813, 0.5]]}}, "values": {"formation_energy_eV_per_atom": -0.275, "energy_above_hull_meV_per_atom": 33, "cohesive_energy_eV_per_atom": 5.43, "band_gap_eV": 0.0, "states_at_fermi_level_per_eV_per_atom": 0.96, "unenhanced_sommerfeld_coefficient_mJ_per_K2_per_mol_of_atoms": 2.26, "density_g_per_cm3": 17.27, "volume_Å3_per_atom": 14.9, "magnetic_order": "ferromagnetic", "kind_of_order_is_decided_in_this_method": true, "net_moment_μB_per_formula_unit": 0.72, "formation_energy_with_spin_orbit_eV_per_atom": -0.266, "band_gap_with_spin_orbit_eV": 0.0, "states_at_fermi_level_with_spin_orbit_per_eV_per_atom": 1.0, "dimensions_of_bonding": 3, "is_polar": false, "nearest_neighbours_Å": {"V–Pt": 2.68, "Pd–Pt": 2.69, "Pt–Pt": 2.73}, "neighbours": {"V": "8 Pt (2 at 2.68, 4 at 2.72 and 2 at 2.76 Å) and 4 Pd at 2.74 Å [cuboctahedron]", "Pd": "10 Pt at 2.69 to 2.85 Å and 2 V at 2.74 Å [cuboctahedron]", "Pt1": "6 Pt (4 at 2.74 and 2 at 2.85 Å), 2 V at 2.76 Å and 4 Pd at 2.76 Å [cuboctahedron]", "Pt2": "1 V at 2.68 Å, 7 Pt at 2.73 to 2.86 Å and 4 Pd (2 at 2.73 and 2 at 2.81 Å) [cuboctahedron]", "Pt3": "4 Pd at 2.69 to 2.85 Å, 2 V at 2.72 Å and 6 Pt (2 at 2.73, 2 at 2.74 and 2 at 2.86 Å) [cuboctahedron]"}, "shortest_distances_of_other_pairs_Å": {"Pd–Pd": 3.85, "V–V": 3.9}, "lowest_mixture_of_other_formulas": [{"formula": "V2PdPt9", "space_group": "P4/mmm", "share_of_atoms": 0.5, "formation_energy_eV_per_atom": -0.394, "structure_is_from": "Alexandria"}, {"formula": "VPd5Pt6", "space_group": "Cmmm", "share_of_atoms": 0.5, "formation_energy_eV_per_atom": -0.221, "structure_is_by_analogy": true}], "energy_above_that_mixture_meV_per_atom": 33}, "run_times": {"relaxation_and_ground_state": ["The learned potential PET-OMat, first guess at the structure, which DFT may not use (16 atoms): 8 s on 4 vCPUs (AMD EPYC).", "r²SCAN single point, 2 runs (16 atoms): 37 s (32 k-points, spin-polarised) and 37 s (140 k-points, light settings) on 4 vCPUs (Intel Xeon).", "r²SCAN single point, 15 runs (spin-polarised): from 18 s (16 atoms, 140 k-points, light settings) to 2.7 min (32 atoms, 224 k-points) on 16 vCPUs (Intel Xeon), summing to 16 min.", "r²SCAN relaxation (16 atoms, 180 k-points, spin-polarised, 5 steps): 28 s on 16 vCPUs (AMD EPYC).", "r²SCAN single point with band energies (16 atoms, 448 k-points, bands at 183 k-points, spin-polarised): 72 s on 16 vCPUs (Intel Xeon).", "r²SCAN single point with density of states (16 atoms, 108 k-points, 864-point k-mesh for the density of states, spin-polarised): 40 s on 16 vCPUs (Intel Xeon).", "r²SCAN+SOC single point with density of states (16 atoms, 108 k-points, 864-point k-mesh for the density of states): 3.7 min on 16 vCPUs (Intel Xeon).", "Together these used 5.9 vCPU-hours."]}}